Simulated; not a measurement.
{"formula": "CsCuHgS2", "space_group": "P2/c", "property": "refractive index and optical absorption", "method": {"name": "r²SCAN+rVV10 by independent particles, moved to HSE06's gap, without excitons, local fields, phonons or spin–orbit coupling", "program": "dft", "known_error": "In our tests on 54 crystals with direct gaps over 1.2 eV, it missed the refractive index measured below the gap by 3% on average, while Abbe numbers were about a quarter too high, and absorption near the edge was often only half the measured."}, "notes": ["If p, d or f levels of Hg form a band edge, spin–orbit coupling mixes them, which can brighten a weak or forbidden transition, though not one that parity forbids, and can shrink the spread between polarisations.", "The onsets share the error of HSE06's gap. In our tests on 80 compounds of Cu or Ag, HSE06 missed the measured gap by 0.35 eV on average, and was usually too narrow.", "Coordinates of k are in the reciprocal axes of the conventional cell.", "The remaining notes are on the crystal's structure and ground state.", "r²SCAN+rVV10 puts Cu's and Ag's filled d levels too high, so such a compound's gap is typically 0.6 to 1.1 eV too narrow, and can close."], "structure": {"cell": {"a": 7.815, "b": 5.762, "c": 6.54, "beta": 115.83}, "sites": [["Cs", "2e", 0, 0.2553, 0.25], ["Cu", "2b", 0.5, 0.5, 0], ["Hg", "2f", 0.5, 0.939, 0.25], ["S", "4g", 0.2868, 0.2367, 0.9133]], "relaxed_in": "r²SCAN+rVV10", "starting_structure": "a calculated one from the Alexandria database"}, "values": {"refractive_index_at_long_wavelengths": 2.32, "electronic_permittivity": 5.37, "refractive_index_at_589_nm": 2.47, "refractive_index_at_589_nm_by_polarisation": {"at 50° from a": 2.34, "along b": 2.51, "at 24° from c": 2.57}, "birefringence_at_long_wavelengths": 0.176, "birefringence_at_589_nm": 0.229, "abbe_number": 9.9, "onset_of_direct_absorption_at_1_per_μm_eV": 3.05, "onset_above_band_gap_eV": 0.45, "onset_of_direct_absorption_at_10_per_μm_eV": 3.27, "direct_absorption_at_589_nm_per_μm": 0, "efficiency_of_an_ideal_solar_cell_0.5_μm_thick_by_direct_absorption_percent": 3.4}, "ground_state": {"method": "r²SCAN+rVV10", "program": "dft", "energy_above_hull_meV_per_atom": 47, "magnetic_order": "none"}, "notes_on_the_results": {"notes": ["Every transition is moved up by 0.87 eV, which makes the least direct gap 3.02 eV, as in HSE06. The band gap in HSE06 is 2.60 eV, and without phonons nothing is absorbed between the two.", "The transition across r²SCAN+rVV10's least direct gap, at the zone-boundary point k = (0, 0.5, 0), is weak: its Kane energy 2|p|²/m is 0.36 eV, as a mean over polarisations. The first transition at that point whose mean Kane energy is 1 eV or more lies 2.22 eV higher.", "Some polarisation reaches 1 per μm at 3.02 eV, and at 3.18 eV all of them do, a spread of 0.16 eV. The first polarisation lies at 39° from a and the last at 20° from c, 82° apart.", "Up to 10 eV, the mean ε₂, smoothed by 0.1 eV, has peaks of 5.1 at 3.8 eV, 6.7 at 5.7 eV and 5.0 at 7.3 eV.", "Sunlight (AM1.5G) offers 5.0 mA/cm² above the band gap of 2.60 eV, of which a film 500 nm thick on a mirror, with no reflection at its front, absorbs 1.6 by direct transitions. With only the radiative loss of a perfect absorber with that gap, a film's efficiency would be 3.4%. With so indirect a gap a real film also absorbs with a phonon's help, as silicon does, and could be far more efficient."]}, "run_times": {"this_property": ["HSE06 single point with band energies (10 atoms, 36 k-points, bands at 9 k-points): 32 s on 16 vCPUs (Intel Xeon).", "r²SCAN+rVV10 single point with independent-particle optics (10 atoms, 72 k-points, 36-point k-mesh for the optics, 109 bands, k·p interpolation between the k-points): 66 s on 4 vCPUs (Intel Xeon).", "r²SCAN+rVV10 single point with independent-particle optics (10 atoms, 72 k-points, 1 k-point for the optics, 19 empty bands): 36 s on 4 vCPUs (Intel Xeon).", "Together these used 15 vCPU-minutes."]}}